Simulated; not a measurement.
{"formula": "Zr4RhIr2", "space_group": "R-3m", "property": "optical response and colour of a metal", "method": {"name": "r²SCAN", "program": "dft", "known_error": "In our tests on 21 metals, its reflectance near 633 nm missed the measured one by 4 percentage points in the median, but by 19 to 28 in copper, TiN and AuAl₂, and in an earlier test by 38 in VN."}, "notes": ["The spectrum is that of independent particles, without local fields or spin–orbit coupling. The free electrons' damping isn't calculated, but taken as 0.1 eV. The transitions between bands are smeared by 0.1 eV, and their lifetimes, which would smooth peaks and dips, are left out.", "A reflectance is a flat surface's at normal incidence, and the colour is that of its mirror reflection in daylight. They and ε are means over polarisations. The film is free-standing and has that mean ε, and the sunlight is AM1.5G. The sphere is far smaller than the wavelength, and a value for a range is a mean over photon energy. The dip is the lowest clear local minimum from 390 to 750 nm, and its place is only rough.", "The lowest plasmon is taken as the first energy at which ε₁ rises through zero with an ε₂ under 2, or under 5 if that zero is sharp. The strongest peak of energy loss can lie far higher. Over 8 eV ε₁ often grazes zero, so the plasmon can be many eV wide, and another zero could have counted. Its energy hasn't been tested against measurement."], "structure": {"cell": {"a": 4.6, "c": 22.415}, "sites": [["Zr", "6c", 0, 0, 0.1278], ["Zr", "6c", 0, 0, 0.3782], ["Rh", "3a", 0, 0, 0], ["Ir", "6c", 0, 0, 0.2512]], "relaxed_in": "r²SCAN", "starting_structure": "a calculated one from the Alexandria database"}, "values": {"unscreened_plasma_energy_of_free_electrons_eV": 4.62, "least_unscreened_plasma_energy_over_polarisations_eV": 4.52, "polarisation_of_plasmon_and_onset": "none, as they are those of the mean ε", "lowest_plasmon_eV": 12.96, "interband_onset_eV": null, "reflectance_percent": {"450 nm": 41, "550 nm": 45, "633 nm": 52, "650 nm": 53}, "permittivity_at_633_nm": {"ε1": -1.0, "ε2": 17}, "dip_in_reflectance": {"wavelength_nm": 480, "reflectance_percent": 40}, "interband_ε2": {"0.5 eV": 37, "0.75 eV": 27, "1 eV": 23, "1.25 eV": 22, "1.5 eV": 23, "2 eV": 16, "3 eV": 13, "5 eV": 14}, "plasmonic_quality_−ε1/ε2_at_633_nm": 0.06, "colour_CIELAB": {"L*": 73, "a*": 5, "b*": 6, "C*": 7}, "sunlight_absorbed_by_an_opaque_piece_percent": 46, "daylight_through_a_10_nm_film_percent": 32, "width_of_hyperbolic_range_eV": 0.0, "absorption_of_a_small_sphere_in_water_um2_per_um3": {"400 to 700 nm": 15, "700 to 1350 nm": 6.2}, "mean_interband_ε2_from_800_to_2500_nm": 25}, "ground_state": {"method": "r²SCAN", "program": "dft", "energy_above_hull_meV_per_atom": 70, "magnetic_order": "none"}, "notes_on_the_results": {"notes": ["The free electrons' plasma energy is 4.62 eV (4.5 across c and 4.8 along c). The mean ε₁ first rises through zero at 1.29 eV, but with an ε₂ of 24 that is too damped to count as a plasmon. The lowest zero that is sharp, or has little loss, is the plasmon at 12.96 eV.", "Up to 8 eV, the mean ε₂ of the transitions between bands has a local peak of 17 at 4.6 eV. It is already over 1 at 0.3 eV, the lowest energy that is looked at, so no onset is given. A clear window, in which it stays under 1 just above the plasmon, is looked for only where the plasmon lies under 5 eV.", "At 633 nm, by axis, ε is 0.42 + 17i across c and −3.8 + 15i along c. Depending on the polarisation, it reflects 51% across c and 54% along c, a contrast of 3 points.", "The absorption of a small sphere of it in water has no strong, clear peak between 0.5 and 5 eV, but rises to 37 μm² per μm³ by 5 eV. The sphere's plasmon needs ε₁ near −3.5 and a small ε₂.", "From 1.35 eV to 2.21 eV, ε₁ is negative for one polarisation and positive for another, and that is the widest of several such stretches. But to count as hyperbolic it has to be larger in size than ε₂ in both, and no such range is 0.05 eV wide. Within that stretch it comes nearest at 1.72 eV, where ε is 1.8 + 19i across c and −5.7 + 21i along c."]}, "run_times": {"this_property": ["r²SCAN single point with independent-particle optics (7 atoms, 500 k-points, 126 bands, k·p interpolation between the k-points): 2.0 min on 4 vCPUs (Intel Xeon)."]}}